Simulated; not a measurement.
{"formula": "AgTaS3", "space_group": "Pnma", "property": "effective masses", "method": {"name": "r²SCAN without spin–orbit coupling or phonons, as the bare bands' conductivity masses, averaged over each edge's carriers at 300 K", "program": "The DFT code and BoltzTraP2 26.3.1", "known_error": "In our tests against HSE06 with spin–orbit coupling, r²SCAN's mean masses were 8% off for the electrons of 12 semiconductors and 13% off for the holes of nine, which were mostly too light."}, "notes": ["A carrier's mass is the harmonic mean over directions.", "The distance to the next band is the least at one k-point, among the states within 0.1 eV of the edge.", "Coordinates of k are in the reciprocal axes of the conventional cell.", "The remaining notes are on the crystal's structure and ground state.", "r²SCAN puts Cu's and Ag's filled d levels too high, so such a compound's gap is typically 0.6 to 1.1 eV too narrow, and can close."], "caution": "Some of these results are doubtful; see the notes after them.", "structure": {"cell": {"a": 10.388, "b": 3.529, "c": 12.569}, "sites": [["Ag", "4c", 0.2412, 0.25, 0.2086], ["Ta", "4c", 0.4013, 0.25, 0.8739], ["S", "4c", 0.2538, 0.25, 0.4121], ["S", "4c", 0.4292, 0.25, 0.0905], ["S", "4c", 0.4373, 0.25, 0.6966]], "relaxed_in": "r²SCAN", "starting_structure": "a calculated one from the Open Quantum Materials Database"}, "values": {"electron_mass_mₑ": 1.6, "electron_masses_by_direction_mₑ": {"along b": 0.57, "along c": 24, "along a": 33}, "electron_density_of_states_mass_mₑ": 5.4, "effective_density_of_conduction_states_at_300_K_per_cm3": 3.1e+20, "conduction_bottom_at": "near k = (0, 0, 0.28)", "distance_to_the_next_conduction_band_eV": 0.0, "hole_mass_mₑ": 1.3, "hole_masses_by_direction_mₑ": {"along b": 0.76, "along a": 1.5, "along c": 3.6}, "hole_density_of_states_mass_mₑ": 3.3, "effective_density_of_valence_states_at_300_K_per_cm3": 1.5e+20, "valence_top_at": "Γ", "distance_to_the_next_valence_band_eV": 0.0}, "ground_state": {"method": "r²SCAN", "program": "dft", "energy_above_hull_meV_per_atom": 32, "magnetic_order": "none"}, "notes_on_the_results": {"notes": ["Two bands meet at the conduction bottom, to within 5 meV.", "The valence band comes within 0.02 eV of its top at a point near k = (0, 0, 0.28) too.", "HSE06 puts the conduction bottom at Γ, so the electrons' masses may differ from these.", "HSE06 puts the valence top near k = (0, 0.14, 0), so the holes' masses may differ from these.", "The remaining notes are on the crystal's structure and ground state.", "The crystal lies 32 meV per atom above another structure of this formula, one from our own calculations in space group P-1.", "Another structure of this formula, a measured one (COD 1509528) in space group Cmcm, lies 20 meV per atom below the crystal."]}, "run_times": {"this_property": ["r²SCAN single point with band energies, 6 runs (20 atoms, 60 k-points): from 9 s (bands at 30 k-points) to 26 s (bands at 320 k-points) on 16 vCPUs (AMD EPYC), summing to 1.8 min.", "r²SCAN single point with band energies (20 atoms, 60 k-points, bands at 2 k-points): 24 s on 4 vCPUs (Intel Xeon).", "BoltzTraP2, band interpolation and Boltzmann transport (20 atoms, 11 bands, 617 irreducible k-points): 13 s on 4 vCPUs (AMD EPYC).", "Together these used 32 vCPU-minutes."]}}